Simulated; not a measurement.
{"formula": "RbBa2BiO5", "space_group": "Immm", "property": "spin–orbit splittings at the band edges", "method": {"name": "r²SCAN with spin–orbit coupling", "program": "dft", "known_error": "In our tests on 11 semiconductors with no atom heavier than tellurium, r²SCAN's split-off energies were typically 5% under the measured ones (in Carrier and Wei, arXiv:cond-mat/0403409), while its gaps are usually too narrow, and its spin splittings have had only one test against measurement (Sakano et al., arXiv:1205.3005)."}, "notes": ["The bands, and so the gap, were made self-consistent with spin–orbit coupling, with no atom moved.", "The crystal has an inversion, which with time reversal keeps every level twofold, so no band's spins are split.", "Coordinates of k are in the reciprocal axes of the conventional cell.", "The remaining notes are on the crystal's structure and ground state.", "The gap in r²SCAN is typically 20 to 30% too narrow, by our tests."], "values": {"r²SCAN_gap_without_the_coupling_eV": 1.97, "r²SCAN_gap_with_the_coupling_eV": 2.0, "valence_top_at": "zone-boundary point k = (0.5, 0, 0.5)", "conduction_bottom_at": "Γ", "valence_spin_splitting_meV": 0, "valence_spin_splitting_coefficient_α_eV_Å": 0, "conduction_spin_splitting_meV": 0, "conduction_spin_splitting_coefficient_α_eV_Å": 0}, "structure": {"cell": {"a": 4.304, "b": 6.557, "c": 12.162}, "sites": [["Rb", "2a", 0, 0, 0], ["Ba", "4j", 0.5, 0, 0.2757], ["Bi", "2c", 0.5, 0.5, 0], ["O", "2d", 0.5, 0, 0.5], ["O", "8l", 0, 0.2171, 0.3715]], "relaxed_in": "r²SCAN", "starting_structure": "a calculated one from the Alexandria database"}, "ground_state": {"method": "r²SCAN", "program": "dft", "energy_above_hull_meV_per_atom": 0, "magnetic_order": "none"}, "notes_on_the_results": {"notes": ["Without the coupling, neither edge is a threefold level that lies clear of the other bands, so no split-off energy is given."]}, "run_times": {"this_property": ["r²SCAN+SOC single point with band energies (9 atoms, 48 k-points, with a search for the band edges over many further k-points): 14 s on 16 vCPUs (AMD EPYC)."]}}